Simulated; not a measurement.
{"formula": "VFe4Au", "space_group": "F-43m", "property": "plasma frequency and Fermi velocity", "method": {"name": "r²SCAN", "program": "The DFT code and BoltzTraP2 26.3.1", "known_error": "In our tests on 28 metals, its plasma frequencies missed the measured ones by 13% in the median and were mostly too high, most of all in the magnets Fe and FeSn, at 1.7 and 2.6 times the measured."}, "notes": ["BoltzTraP2 interpolated the bands from 104 irreducible k-points. The sums over the Fermi surface are at 300 K, without spin–orbit coupling. The plasma frequency is Drude's, unscreened. All electrons are taken to have one mean free path λ, which isn't calculated. Correlations that make electrons heavier are left out.", "These are the figures of the magnetic order that is given, and can change much with that order.", "The remaining notes are on the crystal's structure and ground state.", "r²SCAN puts the magnetic metals Cr, Fe and Co too low in energy beside many of their compounds, so one that has been made can seem unstable, most of all where that element is among its competing phases.", "r²SCAN can give a metal moments that are too large, or that the real one lacks, and can choose the wrong order."], "structure": {"cell": {"a": 6.817}, "sites": [["V", "4a", 0, 0, 0], ["Fe", "16e", 0.6259, 0.6259, 0.6259], ["Au", "4c", 0.25, 0.25, 0.25]], "relaxed_in": "r²SCAN", "starting_structure": "a calculated one from the Alexandria database"}, "values": {"plasma_frequency_eV": 4.05, "rms_fermi_velocity_1e5_m_per_s": 3.44, "resistivity_times_mean_free_path_1e-16_ohm_m2": 12.5, "spin_polarisation_of_current_percent": 24}, "ground_state": {"method": "r²SCAN", "program": "dft", "energy_above_hull_meV_per_atom": 79, "magnetic_order": "ferrimagnetic"}, "notes_on_the_results": {"notes": ["The mean plasma frequency is 3.19 eV for the majority spin and 2.50 eV for the minority spin, which add in squares. In these sums the two spins have 0.12 and 0.58 states per eV and atom, with root-mean-square velocities of 6.55 and 2.33 × 10⁵ m/s. With one relaxation time, the current's spin polarisation is 24%, in favour of the majority spin."]}, "run_times": {"this_property": ["r²SCAN single point with band energies, 2 runs (6 atoms, 10×10×10 k-mesh, spin-polarised): 25 s (bands at 45 k-points) and 33 s (bands at 104 k-points) on 4 vCPUs (Intel Xeon).", "r²SCAN single point with band energies (6 atoms, 10×10×10 k-mesh, bands at 320 k-points, spin-polarised): 43 s on 16 vCPUs (Intel Xeon).", "BoltzTraP2, band interpolation and Boltzmann transport, 2 runs (6 atoms, 11 bands): 13 s (104 irreducible k-points) and 17 s (45 irreducible k-points) on 4 vCPUs (AMD EPYC).", "Together these used 17 vCPU-minutes."]}}